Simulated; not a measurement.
{"subject": "Segregation of H as an interstitial to the coincidence interface of C54 TiSi2(001) with Si-terminated 3C-SiC(111)", "series": ["Guests as interstitials at the coincidence interface of C54 TiSi2(001) with Si-terminated 3C-SiC(111), in which the guest changes", "H as an interstitial at the interfaces of TiSi2 (C54), in which the other material or the faces that meet changes"], "method": "Plane-wave PAW r²SCAN, at a cutoff of 510 eV, with no spin–orbit coupling, zero-point energy or entropy. The periodic cell has 119 sites and one guest for every 0.59 nm² of the interface, 8.2 Å from its images. Its size is fixed, and its second interface, whose atoms are held, is 14.9 Å away across the TiSi2. The learned potential PET-MAD proposed forms at the interface from 66 starts. r²SCAN relaxed 9 of those forms, mostly the likeliest to be lowest. The perfect crystal, in a cell of 96 sites, was searched likewise. The potential also started the guest on the host's sites, with that atom pushed into a hole or onto the face, and in further holes. Forms that DFT found lower from those are included. Throughout, the perfect crystal included, the guest is an added atom. It may prefer another sort of site, which isn't compared here. A guest beside a vacancy wasn't tried, and a large one may lie lower there. Nor was it tried on the sites of the SiC or inside that, where it may lie lower. Relaxations ran to 0.015 eV/Å, looser than the program's default, on 6 k-points with a Gaussian smearing of 0.25 eV. Each energy is a single point on 39 k-points, at a smearing of 0.15 eV, with a search for lower electronic states, extrapolated to no smearing. In those the program solves a few k-points and interpolates to the rest, which isn't its default, and the search's trials take a coarser mesh. The other cells' meshes are about as dense. The other methods are such single points on r²SCAN's lowest structures, scaled to their own volume of TiSi2: PBEsol (480 eV, lengths × 0.996) and RPBE (480 eV, lengths × 1.0114). Neighbours are an element's atoms up to 1.25 times as far as its nearest. A segregation energy is a form's energy less that of the guest's lowest form in the perfect crystal, so a negative one means that the interface binds it. Whether the guest would dissolve or precipitate isn't tested.", "known_errors": "In our tests on 6 cases at interfaces, twice the area moved the lowest segregation energy by 0.04 eV on average (8% of the mean size, and at most 0.11 eV), and the change in the work of separation by 0.07 eV on average (8% of the mean size, and at most 0.18 eV). Harder searches on other potentials found a form over 0.05 eV lower, in the bulk or at the interface, in none of 20 random cases, and on the faces in 4 of 20. None of those tests had a compound wire or SiO2. An added guest in a conducting compound has many forms. ", "lab_check": "Too few measurements could be compared to pass or fail our segregation energies at interfaces. Against the only one, a loosely measured enthalpy at Al's interface with Al₂O₃, r²SCAN bound the guest too weakly, by 57% of the measured size.", "clean_interface": {"method": "r²SCAN", "surface_cells_of_wire_and_partner": [3, 7], "angle_between_their_shortest_lattice_vectors_deg": 10.7, "wire_strain_percent": 0, "partner_principal_strains_percent": [1.6, 1.0], "wire_thickness_A": 14.9, "partner_thickness_A": 10.3, "wire_atoms_in_a_full_layer": 9, "wire_atoms_added_at_the_interface": 0, "wires_outer_layers": [{"atoms": 9, "spacing_from_the_partners_first_layer_A": 2.26}], "pairs_across_the_interface": {"Si-C": {"shortest_A": 3.11}, "Si-Si": {"shortest_A": 2.36, "within_2.66_A": {"pairs_per_nm2": 10.2, "mean_A": 2.51}}, "Ti-C": {"shortest_A": 2.49, "within_2.83_A": {"pairs_per_nm2": 3.4, "mean_A": 2.57}}, "Ti-Si": {"shortest_A": 2.61, "within_3.25_A": {"pairs_per_nm2": 15.3, "mean_A": 2.81}}}, "work_of_separation_J_m2": 2.83, "parted_face": "The faces keep the interface's own arrangement or number of atoms, so they aren't both perfect.", "work_of_adhesion_against_a_perfect_face_J_m2": 2.8, "work_of_parting_one_layer_within_the_wire_J_m2": 2.85, "found_by": "learned potentials' searches over translations and the number of the wire's formula units, with the lowest forms relaxed in r²SCAN. The orientation and termination were chosen, and the interface was kept sharp.", "antisites": "The clean interface already has Ti on a site of the crystal's Si (0.8 Å from the plane) and Si on a site of the crystal's Ti (1.4 Å from the plane). Sites here are named by their atoms in the clean cell. So a guest or vacancy in such an atom's place is really on the other sublattice, and its binding includes that antisite's removal, while the other element in its place restores the crystal's order."}, "in_the_perfect_crystal": [{"form": "interstitial", "r²SCAN": {"nearest_site_of_the_clean_cell_A": 1.62, "guest_to_neighbours_A": {"Si": [1.79, 1.82], "Ti": [1.82, 1.85]}, "guest_Voronoi_volume_A3": 8.0, "largest_move_of_the_host_A": 0.18, "guest_Bader_charge_e": -0.68}}], "at_the_interface": [{"form": "interstitial, 1.9 Å from the plane", "such_places_per_nm2": 1.7, "r²SCAN": {"nearest_site_of_the_clean_cell_A": 1.81, "guest_to_neighbours_A": {"Ti": [1.81, 1.85, 1.93], "Si": [2.22, 2.25, 2.38, 2.52]}, "guest_Voronoi_volume_A3": 8.5, "largest_move_of_the_host_A": 0.19, "guest_Bader_charge_e": -0.56, "segregation_energy_eV": -0.29}}, {"form": "interstitial, 0.4 Å from the plane, towards the SiC", "such_places_per_nm2": 1.7, "r²SCAN": {"nearest_site_of_the_clean_cell_A": 1.61, "guest_to_neighbours_A": {"Ti": [1.68], "Si": [1.79, 1.89, 2.03], "C": [2.29, 2.33, 2.35]}, "guest_Voronoi_volume_A3": 8.4, "largest_move_of_the_host_A": 0.09, "guest_Bader_charge_e": -0.66, "segregation_energy_eV": -0.24}}, {"form": "interstitial, 0.5 Å from the plane", "such_places_per_nm2": 1.7, "r²SCAN": {"nearest_site_of_the_clean_cell_A": 1.57, "guest_to_neighbours_A": {"Si": [1.76], "Ti": [1.81, 1.82]}, "guest_Voronoi_volume_A3": 9.1, "largest_move_of_the_host_A": 0.3, "guest_Bader_charge_e": -0.66, "segregation_energy_eV": -0.12}}, {"form": "interstitial, 0.3 Å from the plane", "such_places_per_nm2": 1.7, "r²SCAN": {"nearest_site_of_the_clean_cell_A": 1.53, "guest_to_neighbours_A": {"Si": [1.68], "Ti": [1.83]}, "guest_Voronoi_volume_A3": 9.2, "largest_move_of_the_host_A": 0.19, "guest_Bader_charge_e": -0.65, "segregation_energy_eV": -0.11}}, {"form": "interstitial, 1.4 Å from the plane", "such_places_per_nm2": 1.7, "r²SCAN": {"nearest_site_of_the_clean_cell_A": 1.28, "guest_to_neighbours_A": {"Si": [1.65, 2.04], "Ti": [1.89]}, "guest_Voronoi_volume_A3": 10.8, "largest_move_of_the_host_A": 0.41, "guest_Bader_charge_e": -0.64, "segregation_energy_eV": 0.03}}, {"form": "interstitial, on the plane", "such_places_per_nm2": 1.7, "r²SCAN": {"nearest_site_of_the_clean_cell_A": 1.62, "guest_to_neighbours_A": {"Si": [1.71, 1.81], "Ti": [1.77]}, "guest_Voronoi_volume_A3": 8.9, "largest_move_of_the_host_A": 0.15, "guest_Bader_charge_e": -0.67, "segregation_energy_eV": 0.06}}], "lowest_form": {"segregation_energy_eV": {"r²SCAN": -0.29, "PBEsol": -0.29, "RPBE": -0.3}, "agreement": "The methods agree on the sign. In r²SCAN, PBEsol and RPBE the interface binds the guest. They span 0.01 eV, or 3% of the largest."}, "cohesion": {"method": "The cell is parted between its two materials by 13 Å of vacuum, with a dipole correction, and relaxed. The change in the work of separation is the guest's energy on the faces less that in its lowest form at the interface (Rice and Wang's measure), so a positive one strengthens it and a negative one embrittles it. This is ideal brittle parting, with no plasticity, and it matters only as far as the guest gathers there. r²SCAN relaxed 10 of the potential's forms on the faces. The two materials stay joined at the cell's second interface.", "lab_check": "This sort missed its lab check, of the sign of a guest's effect on adhesion. With the guest in the lowest form that counted on either face, r²SCAN (in some cases r²SCAN+rVV10) had the right sign in 12 of 13 cases where it lowers a measured adhesion, and in 6 of 11 where it raises one (3 of 11 before we found values on oxides' faces unsound, and stopped counting them). With the guest kept on the wire's face those were 9 of 13 and 9 of 11. Most of the measurements are loose, and a bare face can be far more reactive than a real one.", "doubts": ["Some of these results are doubtful; see the notes after them."], "with_the_guest_on_the_face_of_the_wire": {"form": "added, 0.8 Å beyond the outermost plane of the face of TiSi2, with an atom or more of the host on another's site", "r²SCAN": {"site_without_the_guest": {"neighbours": "5 Si at a mean 2.66 Å and 2 Ti at a mean 2.60 Å"}, "guest_to_the_pushed_atom_A": 3.98, "guest_off_that_site_A": 1.99, "guest_to_neighbours_A": {"Si": [1.65], "Ti": [1.95]}, "largest_move_of_the_host_but_for_the_pushed_atom_A": 2.17, "guest_Bader_charge_e": -0.7, "change_in_work_function_eV": -0.31}, "at_this_coverage": {"r²SCAN": {"J_m2": -0.17, "percent_of_the_clean_work": -6.0}}}, "with_the_guest_on_the_face_of_the_other_material": {"form": "added, 1.5 Å beyond the outermost plane of the face of SiC", "r²SCAN": {"guest_to_neighbours_A": {"Si": [1.49]}, "largest_move_of_the_host_A": 0.02, "guest_Bader_charge_e": -0.7, "change_in_work_function_eV": -0.05, "segregation_energy_eV": -2.07}, "change_in_work_of_separation_eV_per_guest": {"r²SCAN": -1.78, "PBEsol": -1.6, "RPBE": -1.76}, "at_this_coverage": {"r²SCAN": {"J_m2": -0.48, "percent_of_the_clean_work": -17.1}}, "agreement": "The methods agree on the sign. In r²SCAN, PBEsol and RPBE it lowers the work of separation of the interface. They span 0.18 eV, or 10% of the largest."}, "notes_on_the_results": {"doubts": ["In r²SCAN, PBEsol and RPBE, on the faces, the cell without the guest is magnetic, and the guest can change its moments."]}}, "structure": {"about": "The lowest form at the interface, relaxed in r²SCAN, in Å, from the guest outwards. The interface is normal to z.", "cell": [[7.115, 4.132, 0.0], [-7.158, 4.132, 0.0], [-0.29, -1.287, 25.18]], "atoms": "H 0.00 0.00 0.00; Ti 1.38 -0.42 1.09; Ti 0.84 0.79 -1.45; Ti -1.57 0.75 0.83; Si -1.63 -0.63 -1.37; Si -1.09 -1.81 0.79; Si 0.74 2.16 0.69; Si 0.90 -1.93 -1.33; Si -1.48 2.16 -1.39; Si 0.06 1.00 3.01; Si 3.08 -0.64 -1.27; Ti 0.92 -3.45 0.69; Ti -0.33 -1.26 -3.50; Si 3.58 1.00 0.48; C 1.40 -0.26 3.56; Si 1.03 -2.12 3.05; Si -0.38 1.47 -3.55; Si -1.95 -1.45 3.01; Si 0.82 3.50 -1.45; C -1.66 0.37 3.59; Si 3.28 -2.18 0.82; Si -3.93 -0.58 0.71; Si 2.09 0.14 -3.54; Ti -3.88 0.79 -1.42; Si 3.28 2.28 -1.55; Si 3.14 0.36 3.02; Si -2.69 0.12 -3.55; C 0.38 2.73 3.70; C -0.65 -2.61 3.76; Si -3.07 1.57 3.08; Si 1.98 -2.66 -3.52; Ti 2.01 2.87 -3.58; C -3.69 -2.00 3.62; Si -0.33 0.11 -5.65; Si 1.39 -0.24 5.51; Ti 4.39 -1.27 -3.47; Si -1.67 0.37 5.53; Ti 5.58 0.79 -1.30; Si 4.38 1.44 -3.55; C 4.45 -0.82 3.72; Si -5.05 -0.77 3.01; Si 5.87 -0.73 0.81; C -4.72 0.94 3.75; Ti 2.04 -1.28 -5.66; Si 2.00 1.46 -5.67; Si -0.64 -2.60 5.61; Si 0.36 2.72 5.57; C -0.30 -0.80 6.16; Si -0.36 -2.66 -5.64; Ti -0.36 2.87 -5.65; Ti -2.73 -1.27 -5.67; Si -2.77 1.47 -5.64; C 1.72 1.53 6.15; C -1.34 2.13 6.18; Si 6.15 -0.24 3.09; C 2.74 -1.40 6.18; Si -3.69 -2.00 5.54; C -3.36 -0.23 6.17; Si 4.44 -0.81 5.59; Si 4.45 0.11 -5.65; C 0.72 -3.77 6.21; Si -4.73 0.95 5.60; Si -5.06 0.14 -5.67; Si 6.80 0.14 -3.51; Si 0.82 -0.58 -7.77; C 4.77 0.95 6.20; Ti -1.55 0.81 -7.77; Si -0.30 -0.81 8.06; Si 0.88 2.16 -7.78; Si -1.51 -1.98 -7.77; Si 1.72 1.54 8.06; Ti 3.21 0.78 -7.77; Si -1.33 2.13 8.07; Si 2.74 -1.39 8.07; Si -1.61 3.53 -7.77; Si -3.37 -0.23 8.06; C 0.03 0.95 8.71; Si -3.96 -0.60 -7.83; Si 0.72 -3.77 8.09; C 1.06 -1.98 8.68; Si -2.33 -3.17 8.09; Si -3.89 2.16 -7.82; C -2.01 -1.39 8.68; C 3.08 0.37 8.69; C -3.04 1.55 8.67; Si -1.60 -0.64 -9.80; Ti 0.75 0.80 -9.95; Si 0.89 -1.92 -9.80; Ti -6.30 0.75 -7.78; C -5.08 -0.82 8.67; Si -1.51 2.25 -9.93; Si 3.17 -0.61 -9.89; Si 0.80 3.42 -9.95; C 6.14 -0.24 8.70; Si 3.24 2.18 -9.91; Si 0.02 0.95 10.61; Si 1.04 -1.99 10.58; Ti -3.93 0.78 -10.07; Si -1.99 -1.40 10.58; Si 3.09 0.38 10.57; Si -3.04 1.56 10.53; C 1.43 -0.23 11.24; C -1.67 0.40 11.25; C -0.64 -2.57 11.10; Ti 5.67 0.76 -9.95; C 0.36 2.70 11.25; Si -5.06 -0.80 10.55; C 2.43 -3.20 11.17; C -3.72 -1.95 11.18; Ti -0.36 -1.29 -11.89; C 4.42 -0.80 11.25; Si -0.93 1.19 -12.04; Si 2.00 0.26 -12.03; Si 6.14 -0.20 10.61; Si -2.78 -0.41 -12.11; Si 2.07 -2.14 -12.14; Ti 2.06 2.76 -12.20; Ti -2.80 2.91 -12.10; Si 0.23 4.51 -12.02; Si 4.45 1.30 -12.04"}, "run_times": ["relaxations with the learned potential PET-MAD, which propose the guest's sites, 4 runs (96 to 119 atoms): 103 to 229 s each on 16 vCPUs (AMD EPYC, Intel Xeon).", "r²SCAN relaxation, 34 runs (96 to 120 atoms): 71 to 1,340 s each on 8 vCPUs (AMD EPYC, Intel Xeon).", "r²SCAN single point, with a search for lower electronic states, in the DFT code, 9 runs (96 to 120 atoms): 318 to 1,188 s each on 8 vCPUs (AMD EPYC, Intel Xeon).", "PBEsol stresses of the perfect crystal, for its lattice, in the DFT code (6 atoms): 76 s on 16 vCPUs (AMD EPYC).", "PBEsol single point, with a search for lower electronic states, in the DFT code, 4 runs (96 to 120 atoms): 182 to 425 s each on 8 vCPUs (AMD EPYC, Intel Xeon).", "RPBE stresses of the perfect crystal, for its lattice, in the DFT code (6 atoms): 59 s on 16 vCPUs (AMD EPYC).", "RPBE single point, with a search for lower electronic states, in the DFT code, 4 runs (96 to 120 atoms): 148 to 436 s each on 8 vCPUs (AMD EPYC, Intel Xeon).", "r²SCAN single point, with a search for lower electronic states, in the DFT code, 6 runs (119 to 120 atoms): 40 to 77 s each on one H200.", "r²SCAN single point, with a search for lower electronic states, in the DFT code, 2 runs (120 atoms): 57 to 60 s each on one H100.", "PBEsol single point, with a search for lower electronic states, in the DFT code, 3 runs (119 to 120 atoms): 33 to 35 s each on one H200.", "RPBE single point, with a search for lower electronic states, in the DFT code, 3 runs (119 to 120 atoms): 35 to 40 s each on one H200.", "PBEsol single point, with a search for lower electronic states, in the DFT code (120 atoms): 56 s on one H100.", "RPBE single point, with a search for lower electronic states, in the DFT code (120 atoms): 44 s on one H100."]}